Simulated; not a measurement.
{"formula": "Sr7Hf(BO3)6", "space_group": "R-3", "property": "surface energy and band edges", "of": {"face": "(1 1 -2 0)", "termination": "O, with half a plane of Sr at 0.11 Å and Sr at 0.87 Å beneath it as cut"}, "method": {"name": "r²SCAN on a slab, with HSE06 for the band edges that are marked so", "program": "dft", "known_error": "In our tests on ten faces, ionisation energies were on average 0.4 eV off in HSE06 and 0.8 in r²SCAN, and up to 1.1 and 1.7 too low (MgO), and seven faces' affinities 0.3 and 0.4 eV off on average, and up to 0.9 and 1.2; the surface energy is untested."}, "notes": ["The band edges are the crystal's own, and leave out the face's states in the gap.", "The cut isn't flat, but goes round some atoms.", "The slab is bare and stoichiometric. A learned potential (PET-OMat) chose its cut and starting positions, from which r²SCAN relaxed it, with its middle held. A reconstruction may have been missed.", "The values leave out spin–orbit coupling.", "The remaining notes are on the crystal's structure and ground state.", "The gap in r²SCAN is typically 20 to 30% too narrow, by our tests."], "caution": "Some of these results are doubtful; see the notes after them.", "values": {"surface_energy_J_per_m2": 0.9, "ionisation_energy_eV": 4.37, "electron_affinity_eV": -0.63, "ionisation_energy_hse06_eV": 5.19, "electron_affinity_hse06_eV": -0.93, "filled_surface_states_above_valence_top_eV": 0.35, "tensile_surface_stress_averaged_over_directions_N_per_m": 0.6, "outer_atoms_move_out_from_slab_middle_A": {"O": -0.12}}, "structure": {"cell": {"a": 12.497, "c": 9.413}, "sites": [["Sr", "3a", 0, 0, 0], ["Sr", "18f", 0.0406, 0.4628, 0.316], ["Hf", "3b", 0, 0, 0.5], ["B", "18f", 0.0553, 0.1988, 0.2429], ["O", "18f", 0.0067, 0.7428, 0.7992], ["O", "18f", 0.0399, 0.1561, 0.3844], ["O", "18f", 0.0475, 0.8669, 0.1581]], "relaxed_in": "r²SCAN", "starting_structure": "a calculated one from the Materials Cloud three-dimensional crystals database, as copied in the data set Massive Atomic Diversity", "slab": {"atoms": 192, "thickness_A": 18.7, "surface_cell": {"a": 9.41, "b": 14.77, "gamma": 77.7}}}, "ground_state": {"method": "r²SCAN", "program": "dft", "energy_above_hull_meV_per_atom": 0, "magnetic_order": "none"}, "notes_on_the_results": {"notes": ["Relaxing moves Sr atoms by up to 1.4 Å, so the values are of a face that has rearranged, and may no longer end as it was cut.", "The slab's lowest empty level lies 1.2 eV below the crystal's conduction band. It isn't counted as a state of the face, since it is bound by under 0.7 eV, if at all, and so probably spreads into the vacuum.", "The cut breaks 23.6 Sr–O (2.48 to 2.92 Å) bonds per nm², besides 2.9 Sr–O (3.22 Å) contacts, for the two new faces together."]}, "run_times": {"this_property": ["The learned potential PET-OMat, first guess at the structure, which DFT may not use (32 atoms): 10 s on 4 vCPUs (AMD EPYC).", "The learned potential PET-OMat, screening and relaxations of candidate slabs, 5 runs: from 9 s (at most 128 atoms) to 25 min (at most 128 atoms, 12 faces) on 16 vCPUs, summing to 43 min.", "r²SCAN relaxation in a fixed cell, 6 runs (cell with vacuum): from 54 s (64 atoms, 9 k-points, 7 steps) to 2.8 min (192 atoms, 4 k-points, 8 steps) on 16 vCPUs (AMD EPYC), summing to 11 min.", "r²SCAN single point, 11 runs: from 16 s (64 atoms, 4 k-points, cell with vacuum) to 1.7 min (224 atoms, 3 k-points, cell with vacuum) on 16 vCPUs (AMD EPYC), summing to 9.2 min.", "r²SCAN single point, 2 runs (32 atoms): 25 s (30 k-points) and 29 s (36 k-points) on 4 vCPUs (AMD EPYC).", "r²SCAN single point with band energies, 3 runs (cell with vacuum): from 2.1 min (96 atoms, 9 k-points, bands at 20 k-points) to 4.6 min (224 atoms, 3 k-points, bands at 11 k-points) on 16 vCPUs (AMD EPYC), summing to 10 min.", "r²SCAN single point with band energies (32 atoms, 3×3×3 k-mesh, bands at 1 k-point): 13 s on 4 vCPUs (AMD EPYC).", "HSE06 single point with band energies (32 atoms, 3×3×3 k-mesh, bands at 1 k-point): 25 s on 16 vCPUs (AMD EPYC).", "HSE06 single point, 3 runs (cell with vacuum): from 70 s (64 atoms, 4 k-points) to 5.2 min (160 atoms, 2 k-points) on 16 vCPUs (AMD EPYC), summing to 8.5 min.", "Together these used 22 vCPU-hours.", "These runs were for 3 cuts of its faces together."]}}